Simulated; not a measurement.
{"formula": "HfSi2O6", "space_group": "C2/c", "property": "Bader charges", "method": {"name": "r²SCAN, with Bader's analysis of the density", "program": "our DFT code", "known_error": "In our tests on over 100 crystals, our DFT code's and VASP's mean charges of an element differed by 0.01 e in the median, and by about 0.3 e at most, in perchlorates, where our DFT code's match a calculation with all the electrons."}, "notes": ["Sites are numbered by element in the order of the structure's list, and are given only where an element's atoms differ by 0.05 e or more.", "A Bader charge is not an oxidation state: in a salt it's usually smaller, and in an alloy it also counts how the atoms share the space.", "Our own script averages the atoms' charges, and gives any maximum of the density on a bond between two like atoms of a non-metal or metalloid to those atoms.", "The values leave out spin–orbit coupling.", "The remaining notes are on the crystal's structure and ground state.", "The gap in r²SCAN is typically 20 to 30% too narrow, by our tests."], "structure": {"cell": {"a": 9.849, "b": 9.136, "c": 5.369, "beta": 109.33}, "sites": [["Hf", "4e", 0, 0.1151, 0.25], ["Si", "8f", 0.2007, 0.4197, 0.2424], ["O", "8f", 0.1218, 0.0649, 0.6415], ["O", "8f", 0.1444, 0.2534, 0.2117], ["O", "8f", 0.1441, 0.4996, 0.9586]], "relaxed_in": "r²SCAN", "starting_structure": "a calculated one from the Alexandria database"}, "values": {"mean_charges_e": {"Hf": 2.77, "Si": 3.35, "O": -1.58}, "charges_of_unlike_sites_e": {"O1": -1.54, "O2": -1.51, "O3": -1.68}, "mean_basin_volumes_Å3": {"Hf": 10.2, "Si": 2.7, "O": 16.1}}, "ground_state": {"method": "r²SCAN", "program": "our DFT code", "energy_above_hull_meV_per_atom": 50, "magnetic_order": "none"}, "run_times": {"this_property": ["Our DFT code, r²SCAN single point with Bader charges (18 atoms, 168 k-points): 8 s on 16 vCPUs (AMD EPYC)."]}}